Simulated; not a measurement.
{"formula": "Mg5Au2", "space_group": "Ibam", "property": "Mössbauer parameters", "of": {"nucleus": "197Au"}, "method": {"name": "r²SCAN", "program": "dft", "known_error": "Those of linear gold(I) were 11 to 38% too small, and those of square-planar gold(III) up to 1.9 mm/s off, most of all where the measured one is near zero."}, "notes": ["Spin–orbit coupling is left out, which can move the gradients at and beside Au. In our tests it moved some heavy elements' by next to nothing, and Bi's in Bi₂Se₃ by over half.", "The line was fitted to shifts from −1.47 to +2.45 mm/s, so one outside that range may be further off."], "values": {"sites": {"Au": {"isomer_shift_mm_per_s": null, "quadrupole_splitting_mm_per_s": -0.73, "Vzz_1e21_V_per_m2": -6.88, "asymmetry": 0.05, "Vzz_axis": "at 37° to its shortest bond (to Mg)"}}}, "structure": {"cell": {"a": 6.917, "b": 13.287, "c": 5.922}, "sites": [["Mg", "4a", 0, 0, 0.25], ["Mg", "8g", 0, 0.2337, 0.25], ["Mg", "8j", 0.1535, 0.4168, 0], ["Au", "8j", 0.2358, 0.623, 0]], "relaxed_in": "r²SCAN", "starting_structure": "a calculated one from the Alexandria database"}, "ground_state": {"method": "r²SCAN", "program": "dft", "energy_above_hull_meV_per_atom": 14, "magnetic_order": "none"}, "notes_on_the_results": {"notes": ["The parameters are for atoms at rest. Velocities are for the γ ray of 77.3 keV. The splitting has the sign of eQVzz, for the ground level's tabulated quadrupole moment Q of +547 mb (Stone, IAEA, INDC(NDS)-0833, 2021).", "At Au the isomer shift comes out as +5.59 mm/s.", "At Au, a coarser mesh of k-points changes the quadrupole splitting by 0.12 mm/s.", "By Löwdin's projections in the DFT code, Au's d orbitals hold 9.83 electrons, and dxy + dx²−y² − (dxz + dyz)/2 − dz² is +0.01, with z along the axis of Vzz. These counts move charge from anions to cations, so they compare only between sites with like neighbours, and to about 0.03 electron. A positive imbalance makes Vzz more positive, but uneven p orbitals, which aren't counted, often outweigh it.", "The isomer shift is against a source in Pt, from the density at the nucleus by a straight line that is fitted to the measured shifts of 12 sites. It misses those by nearly a fifth of their range, so the shift isn't given as a value."]}, "run_times": {"this_property": ["r²SCAN single point with electric field gradients (14 atoms, 768 k-points): 62 s on 4 vCPUs (Intel Xeon).", "r²SCAN single point with electric field gradients on a coarser k-mesh as a check (14 atoms, 320 k-points): 35 s on 4 vCPUs (Intel Xeon).", "r²SCAN single point (14 atoms, 320 k-points): 16 s on 16 vCPUs (AMD EPYC).", "Together these used 11 vCPU-minutes."]}}